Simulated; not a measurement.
{"formula": "RbKNpO4", "space_group": "I4mm", "property": "magnetic ground state among collinear orders", "method": {"name": "r²SCAN", "program": "dft", "known_error": "On compounds of Ce, Yb and the actinides in our tests, it told rightly whether a magnet has a net moment or is an antiferromagnet in 29 of 41, and gave moments to 30 of 43 that have no magnetic order."}, "notes": ["The moments are spins alone, and a site's is that within a sphere whose radius is about 0.4 of its atom's shortest bond.", "A label such as O1 counts that element's sites, in the structure's order.", "The values with spin–orbit coupling rest on a further run, with no atom moved and the spins started along c. All the others leave it out. A small change in an actinide's spin doesn't show that the coupling matters little.", "A partly filled 5f shell has several states in r²SCAN, and a calculation can end in one that is up to 0.1 eV per atom above the lowest, with another gap and another ranking of the magnetic orders.", "The moments on neptunium are the spins alone, without the orbital moment, which opposes the spin and is usually as large or larger. The real moments on neptunium, and their order, may be quite different, or they may vanish.", "r²SCAN puts the filled 5f levels of neptunium too high and the empty ones too low, so the real gap may be much wider than r²SCAN's, as it was by 1.5 to 2 eV in our tests of three dioxides.", "With spin–orbit coupling a gap in r²SCAN is usually too narrow, so it needn't be nearer the real one than the gap without."], "caution": "Some of these results are doubtful; see the notes after them.", "values": {"magnetic_order": "antiferromagnetic", "kind_of_order_is_decided_in_this_method": true, "net_moment_μB_per_formula_unit": 0.0, "site_moments_μB": {"Np": [0.93, -0.93], "O1": [0.04, -0.04], "O2": [0.04, -0.04]}, "with_spin_orbit": {"sizes_of_spin_moments_μB": {"Np": 0.88}}, "without_it_on_the_same_k_points": {"sizes_of_spin_moments_μB": {"Np": 0.93}}, "list_of_orders": [{"order": "the ground state's order (spins opposed in all of the Np–Np pairs at 4.32 Å and half at 7.43 Å)", "energy_meV_per_magnetic_atom": -13.3}, {"order": "spins opposed in half of the Np–Np pairs at 4.32 Å and half at 7.43 Å", "energy_meV_per_magnetic_atom": -6.6}, {"order": "spins opposed in none of the Np–Np pairs at 4.32 Å and all at 7.43 Å", "energy_meV_per_magnetic_atom": -0.1}, {"order": "parallel spins", "energy_meV_per_magnetic_atom": 0}]}, "structure": {"cell": {"a": 4.32, "c": 13.553}, "sites": [["Rb", "2a", 0, 0, 0], ["K", "2a", 0, 0, 0.3008], ["Np", "2a", 0, 0, 0.6541], ["O", "2a", 0, 0, 0.5132], ["O", "2a", 0, 0, 0.7943], ["O", "4b", 0, 0.5, 0.1557]], "relaxed_in": "r²SCAN", "starting_structure": "a calculated one from the Alexandria database"}, "ground_state": {"method": "r²SCAN", "program": "dft", "energy_above_hull_meV_per_atom": 4}, "notes_on_the_results": {"notes": ["By their coarse meshes of k-points, the list's energies can be several meV off.", "Spins are opposed in all of the Np–Np pairs at 4.32 Å and in none at 6.11 Å. The spins form alternating (110) layers, 3.1 Å apart. The pairs that O bridges at over 140° are Np–O–Np at 4.32 Å (179°), all opposed.", "This is the lowest state found from five collinear starts. The list's distances and energies, per Np, are from rougher runs with fewer k-points, on the structure relaxed from parallel spins. With the full k-points, and relaxed only where that promised a gain, this state lies 13.3 meV per Np below parallel spins. Relaxing this order promised next to no gain, so its structure is the one to which the parallel start relaxed. The list leaves out the state without moments, which lies at +645."]}}